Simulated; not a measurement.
{"series": "The cleavage of D0₂₂ NbAl3", "what_changes": "the plane", "about": "These values are gathered from the members' own records, and the series may have further members that aren't given here. A pair of members is compared in the methods that have both. The methods disagree on it if two put it in opposite orders, each by more than any stated margin, and it's otherwise too close to tell if one is within that margin. Signs are counted likewise. A percentage is null where the mean size is within the margin. Agreement between methods doesn't show that they're right.", "quantities": [{"quantity": "the lowest relaxed work of separation, in J/m²", "methods_and_checks": ["The work of separation is the energy to part the crystal at a cut, per unit area, and so is the sum of the two new faces' energies. The rigid one moves the two sides apart with no atom relaxed, and the traction is its slope with the opening. r²SCAN relaxed a member in VASP 6.6.1 (a patched build), and any other functional is a single point on its structures, strained to its own lattice but for HSE06 and r²SCAN+rVV10. The main method missed its check against published measurements, most of them taken from abstracts or at second hand: Griffith's toughness was off by 64% (1.3 MPa√m) at the median of 12 measured planes of metallic crystals, and too low in 9, as plastic flow adds to the real one, and the order was right in 60% of the pairs whose measurements differ by over 30%. The plane of lowest toughness was one that is seen to cleave most readily in 36 of 47 crystals."], "members": [{"member": "(0 0 1)", "note": "The clean slab's relaxation reaches its held middle, whose bonds changed by up to 1.7% and whose forces reach 0.5 eV/Å. So a thicker slab may give a lower work.", "r2SCAN": 4.52, "PBEsol": 4.5, "RPBE": 3.84, "r2SCAN+rVV10": 4.9}, {"member": "(1 0 1)", "note": "From either of two starts, a single point for PBEsol's value kept under half the moments of the state that it repeats, so it may be another magnetic state's. From either of two starts, a single point for RPBE's value kept under half the moments of the state that it repeats, so it may be another magnetic state's. r²SCAN gave the host's atoms at the faces moments of up to 0.69 μB, though the crystal isn't a magnet. It tends to overstate metals' magnetism.", "r2SCAN": 4.18, "PBEsol": 4.27, "RPBE": 3.62, "r2SCAN+rVV10": 4.56}, {"member": "(1 1 0)", "note": "From either of two starts, a single point for PBEsol's value kept under half the moments of the state that it repeats, so it may be another magnetic state's. From either of two starts, a single point for RPBE's value kept under half the moments of the state that it repeats, so it may be another magnetic state's. r²SCAN gave the host's atoms at the faces moments of up to 0.48 μB, though the crystal isn't a magnet. It tends to overstate metals' magnetism. ", "r2SCAN": 4.27, "PBEsol": 4.33, "RPBE": 3.63, "r2SCAN+rVV10": 4.66}, {"member": "(1 0 0)", "r2SCAN": 4.35, "PBEsol": 4.37, "RPBE": 3.74, "r2SCAN+rVV10": 4.73}], "agreement": {"margin": 0.03, "all methods": {"on_each_member's_sign": {"agree": 4, "disagree": 0}, "on_each_pair's_order": {"agree": 5, "disagree": 0, "too_close_to_tell": 1}}, "PBEsol against r2SCAN": {"on_each_member's_sign": {"agree": 4, "disagree": 0}, "on_each_pair's_order": {"agree": 6, "disagree": 0}, "mean_difference": 0.0375, "mean_absolute_difference_as_percent_of_the_mean_size": 1.1, "mean_absolute_difference_in_changes_between_members_as_percent_of_their_mean_size": 33.6}, "RPBE against r2SCAN": {"on_each_member's_sign": {"agree": 4, "disagree": 0}, "on_each_pair's_order": {"agree": 5, "disagree": 0, "too_close_to_tell": 1}, "mean_difference": -0.622, "mean_absolute_difference_as_percent_of_the_mean_size": 14.4, "mean_absolute_difference_in_changes_between_members_as_percent_of_their_mean_size": 35.5}, "r2SCAN+rVV10 against r2SCAN": {"on_each_member's_sign": {"agree": 4, "disagree": 0}, "on_each_pair's_order": {"agree": 6, "disagree": 0}, "mean_difference": 0.383, "mean_absolute_difference_as_percent_of_the_mean_size": 8.8, "mean_absolute_difference_in_changes_between_members_as_percent_of_their_mean_size": 2.7}}}, {"quantity": "the rigid work of separation, in J/m²", "methods_and_checks": ["The work of separation is the energy to part the crystal at a cut, per unit area, and so is the sum of the two new faces' energies. The rigid one moves the two sides apart with no atom relaxed, and the traction is its slope with the opening. r²SCAN relaxed a member in VASP 6.6.1 (a patched build), and any other functional is a single point on its structures, strained to its own lattice but for HSE06 and r²SCAN+rVV10. The main method missed its check against published measurements, most of them taken from abstracts or at second hand: Griffith's toughness was off by 64% (1.3 MPa√m) at the median of 12 measured planes of metallic crystals, and too low in 9, as plastic flow adds to the real one, and the order was right in 60% of the pairs whose measurements differ by over 30%. The plane of lowest toughness was one that is seen to cleave most readily in 36 of 47 crystals."], "members": [{"member": "(0 0 1)", "note": "The clean slab's relaxation reaches its held middle, whose bonds changed by up to 1.7% and whose forces reach 0.5 eV/Å. So a thicker slab may give a lower work.", "r2SCAN": 4.67, "PBEsol": 4.68, "RPBE": 4.01, "r2SCAN+rVV10": 5.05}, {"member": "(1 0 1)", "note": "From either of two starts, a single point for PBEsol's value kept under half the moments of the state that it repeats, so it may be another magnetic state's. From either of two starts, a single point for RPBE's value kept under half the moments of the state that it repeats, so it may be another magnetic state's. r²SCAN gave the host's atoms at the faces moments of up to 0.69 μB, though the crystal isn't a magnet. It tends to overstate metals' magnetism.", "r2SCAN": 4.7, "PBEsol": 4.77, "RPBE": 4.1, "r2SCAN+rVV10": 5.08}, {"member": "(1 1 0)", "note": "From either of two starts, a single point for PBEsol's value kept under half the moments of the state that it repeats, so it may be another magnetic state's. From either of two starts, a single point for RPBE's value kept under half the moments of the state that it repeats, so it may be another magnetic state's. r²SCAN gave the host's atoms at the faces moments of up to 0.48 μB, though the crystal isn't a magnet. It tends to overstate metals' magnetism. ", "r2SCAN": 4.54, "PBEsol": 4.61, "RPBE": 3.91, "r2SCAN+rVV10": 4.92}, {"member": "(1 0 0)", "r2SCAN": 4.44, "PBEsol": 4.47, "RPBE": 3.83, "r2SCAN+rVV10": 4.81}], "agreement": {"margin": 0.03, "all methods": {"on_each_member's_sign": {"agree": 4, "disagree": 0}, "on_each_pair's_order": {"agree": 5, "disagree": 0, "too_close_to_tell": 1}}, "PBEsol against r2SCAN": {"on_each_member's_sign": {"agree": 4, "disagree": 0}, "on_each_pair's_order": {"agree": 5, "disagree": 0, "too_close_to_tell": 1}, "mean_difference": 0.045, "mean_absolute_difference_as_percent_of_the_mean_size": 1.0, "mean_absolute_difference_in_changes_between_members_as_percent_of_their_mean_size": 24.2}, "RPBE against r2SCAN": {"on_each_member's_sign": {"agree": 4, "disagree": 0}, "on_each_pair's_order": {"agree": 5, "disagree": 0, "too_close_to_tell": 1}, "mean_difference": -0.625, "mean_absolute_difference_as_percent_of_the_mean_size": 13.6, "mean_absolute_difference_in_changes_between_members_as_percent_of_their_mean_size": 22.0}, "r2SCAN+rVV10 against r2SCAN": {"on_each_member's_sign": {"agree": 4, "disagree": 0}, "on_each_pair's_order": {"agree": 5, "disagree": 0, "too_close_to_tell": 1}, "mean_difference": 0.377, "mean_absolute_difference_as_percent_of_the_mean_size": 8.2, "mean_absolute_difference_in_changes_between_members_as_percent_of_their_mean_size": 3.3}}}, {"quantity": "the peak of the rigid traction, in GPa", "methods_and_checks": ["The work of separation is the energy to part the crystal at a cut, per unit area, and so is the sum of the two new faces' energies. The rigid one moves the two sides apart with no atom relaxed, and the traction is its slope with the opening. r²SCAN relaxed a member in VASP 6.6.1 (a patched build), and any other functional is a single point on its structures, strained to its own lattice but for HSE06 and r²SCAN+rVV10. The main method missed its check against published measurements, most of them taken from abstracts or at second hand: Griffith's toughness was off by 64% (1.3 MPa√m) at the median of 12 measured planes of metallic crystals, and too low in 9, as plastic flow adds to the real one, and the order was right in 60% of the pairs whose measurements differ by over 30%. The plane of lowest toughness was one that is seen to cleave most readily in 36 of 47 crystals."], "members": [{"member": "(0 0 1)", "note": "The clean slab's relaxation reaches its held middle, whose bonds changed by up to 1.7% and whose forces reach 0.5 eV/Å. So a thicker slab may give a lower work.", "r2SCAN": 30.0, "PBEsol": 29.3, "RPBE": 26.3, "r2SCAN+rVV10": 30.6}, {"member": "(1 0 1)", "note": "From either of two starts, a single point for PBEsol's value kept under half the moments of the state that it repeats, so it may be another magnetic state's. From either of two starts, a single point for RPBE's value kept under half the moments of the state that it repeats, so it may be another magnetic state's. r²SCAN gave the host's atoms at the faces moments of up to 0.69 μB, though the crystal isn't a magnet. It tends to overstate metals' magnetism.", "r2SCAN": 28.7, "PBEsol": 27.2, "RPBE": 24.6, "r2SCAN+rVV10": 29.3}, {"member": "(1 1 0)", "note": "From either of two starts, a single point for PBEsol's value kept under half the moments of the state that it repeats, so it may be another magnetic state's. From either of two starts, a single point for RPBE's value kept under half the moments of the state that it repeats, so it may be another magnetic state's. r²SCAN gave the host's atoms at the faces moments of up to 0.48 μB, though the crystal isn't a magnet. It tends to overstate metals' magnetism. ", "r2SCAN": 32.1, "PBEsol": 31.1, "RPBE": 27.9, "r2SCAN+rVV10": 32.7}, {"member": "(1 0 0)", "r2SCAN": 31.6, "PBEsol": 30.0, "RPBE": 27.2, "r2SCAN+rVV10": 32.2}], "agreement": {"margin": 0.3, "all methods": {"on_each_member's_sign": {"agree": 4, "disagree": 0}, "on_each_pair's_order": {"agree": 6, "disagree": 0}}, "PBEsol against r2SCAN": {"on_each_member's_sign": {"agree": 4, "disagree": 0}, "on_each_pair's_order": {"agree": 6, "disagree": 0}, "mean_difference": -1.2, "mean_absolute_difference_as_percent_of_the_mean_size": 3.9, "mean_absolute_difference_in_changes_between_members_as_percent_of_their_mean_size": 27.1}, "RPBE against r2SCAN": {"on_each_member's_sign": {"agree": 4, "disagree": 0}, "on_each_pair's_order": {"agree": 6, "disagree": 0}, "mean_difference": -4.1, "mean_absolute_difference_as_percent_of_the_mean_size": 13.4, "mean_absolute_difference_in_changes_between_members_as_percent_of_their_mean_size": 18.6}, "r2SCAN+rVV10 against r2SCAN": {"on_each_member's_sign": {"agree": 4, "disagree": 0}, "on_each_pair's_order": {"agree": 6, "disagree": 0}, "mean_difference": 0.6, "mean_absolute_difference_as_percent_of_the_mean_size": 2.0, "mean_absolute_difference_in_changes_between_members_as_percent_of_their_mean_size": 0.0}}}, {"quantity": "Griffith's toughness at its least, in MPa√m", "methods_and_checks": ["The work of separation is the energy to part the crystal at a cut, per unit area, and so is the sum of the two new faces' energies. The rigid one moves the two sides apart with no atom relaxed, and the traction is its slope with the opening. r²SCAN relaxed a member in VASP 6.6.1 (a patched build), and any other functional is a single point on its structures, strained to its own lattice but for HSE06 and r²SCAN+rVV10. The main method missed its check against published measurements, most of them taken from abstracts or at second hand: Griffith's toughness was off by 64% (1.3 MPa√m) at the median of 12 measured planes of metallic crystals, and too low in 9, as plastic flow adds to the real one, and the order was right in 60% of the pairs whose measurements differ by over 30%. The plane of lowest toughness was one that is seen to cleave most readily in 36 of 47 crystals."], "members": [{"member": "(0 0 1)", "note": "The clean slab's relaxation reaches its held middle, whose bonds changed by up to 1.7% and whose forces reach 0.5 eV/Å. So a thicker slab may give a lower work.", "r2SCAN": 1.12}, {"member": "(1 0 1)", "note": "From either of two starts, a single point for PBEsol's value kept under half the moments of the state that it repeats, so it may be another magnetic state's. From either of two starts, a single point for RPBE's value kept under half the moments of the state that it repeats, so it may be another magnetic state's. r²SCAN gave the host's atoms at the faces moments of up to 0.69 μB, though the crystal isn't a magnet. It tends to overstate metals' magnetism.", "r2SCAN": 1.06}, {"member": "(1 1 0)", "note": "From either of two starts, a single point for PBEsol's value kept under half the moments of the state that it repeats, so it may be another magnetic state's. From either of two starts, a single point for RPBE's value kept under half the moments of the state that it repeats, so it may be another magnetic state's. r²SCAN gave the host's atoms at the faces moments of up to 0.48 μB, though the crystal isn't a magnet. It tends to overstate metals' magnetism. ", "r2SCAN": 1.08}, {"member": "(1 0 0)", "r2SCAN": 1.07}]}]}